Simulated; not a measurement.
{"formula": "Zn2GaV3O11", "space_group": "P-1", "property": "band gap", "method": {"name": "HSE06, without phonons or spin–orbit coupling, but for the values that name the coupling", "program": "dft"}, "notes": ["HSE06's band edges were sought on its k-mesh, at points where the ground state's bands lie at or near their edges, and where its own levels pointed to a narrower gap. So a place that symmetry doesn't fix is usually taken from those bands, and is only rough.", "Coordinates of k are in the reciprocal axes of the conventional cell."], "values": {"band_gap_eV": 4.15, "gap_type": "indirect", "valence_top_at": "near k = (0.16, −0.39, 0.08)", "conduction_bottom_at": "zone-boundary point k = (0, 0, 0.5)", "least_direct_gap_eV": 4.23, "least_direct_gap_at": "near k = (0.11, −0.05, 0.35)", "band_gap_with_spin_orbit_eV": 4.15}, "structure": {"cell": {"a": 6.455, "b": 6.799, "c": 9.845, "alpha": 97.83, "beta": 101.73, "gamma": 101.36}, "sites": [["Zn", "2i", 0.1779, 0.3785, 0.3367], ["Zn", "2i", 0.2147, 0.9953, 0.7221], ["Ga", "2i", 0.3108, 0.3241, 0.9974], ["V", "2i", 0.2447, 0.8223, 0.0252], ["V", "2i", 0.3017, 0.9256, 0.3861], ["V", "2i", 0.3248, 0.5148, 0.7125], ["O", "2i", 0.0182, 0.288, 0.0039], ["O", "2i", 0.1103, 0.0661, 0.3525], ["O", "2i", 0.1527, 0.6823, 0.7245], ["O", "2i", 0.1875, 0.6837, 0.3589], ["O", "2i", 0.255, 0.3001, 0.7864], ["O", "2i", 0.284, 0.0297, 0.9401], ["O", "2i", 0.3057, 0.432, 0.5453], ["O", "2i", 0.3469, 0.922, 0.1951], ["O", "2i", 0.3759, 0.6227, 0.9884], ["O", "2i", 0.3868, 0.9918, 0.5794], ["O", "2i", 0.3931, 0.3709, 0.2111]], "relaxed_in": "r²SCAN", "starting_structure": "a calculated one from the Materials Project"}, "ground_state": {"method": "r²SCAN", "program": "dft", "energy_above_hull_meV_per_atom": 2, "band_gap_eV": 2.88, "magnetic_order": "none"}, "notes_on_the_results": {"notes": ["Spin–orbit coupling doesn't change the gap in r²SCAN on this structure, and so is taken not to change HSE06's."], "on_the_method": {"known_error": "In our tests on 35 oxides of early transition metals to which it gave over 4 eV, HSE06's gap was always wider than the measured one, mostly an edge of absorption, by 1.0 eV on average."}}, "run_times": {"this_property": ["HSE06 single point with band energies (34 atoms, 24 k-points, bands at 8 k-points): 87 s on 16 vCPUs (AMD EPYC).", "r²SCAN+SOC single point with band energies (34 atoms, 24 k-points, with a search for the band edges over many further k-points): 36 s on 16 vCPUs (AMD EPYC).", "Together these used 33 vCPU-minutes.", "Of these, the runs added for a study of the band edges with spin–orbit coupling (methods run: r²SCAN+SOC) used 9.6 vCPU-minutes.", "A calculation may also rest on runs that weren't added for it."]}}